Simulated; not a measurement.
{"formula": "Sn2O3", "space_group": "R-3", "property": "point defect", "of": {"defect": "C on O's site"}, "method": {"name": "DD-RSH-CAM supercell at one k-point, with the atoms held where r²SCAN+rVV10 left them after a search in PBEsol, and corrected for its size", "program": "VASP 6.6.1, with our DFT code for the band gap and the permittivities, and pydefect 0.10.1 for the correction", "known_error": "Four deep acceptors' levels were 0.4 to 1.2 eV deeper than measured."}, "notes": ["Charges from +2 to −2 were calculated, in a supercell of 60 atoms whose images lie 10.6 Å apart. There, at one mean-value k-point, away from Γ, VASP relaxed 19 defect structures with PBEsol, and then, with r²SCAN+rVV10, the best at each charge that the defect held. A relaxation stops, often at its first step in the second functional, once it is predicted to gain under 4 meV more in the first or 8 meV in the second, and that gain is counted. One that runs out of steps may have up to 50 meV left. The size correction (after Kumagai and Oba) uses a static permittivity of 7.6 to 10.1 by axis.", "In our tests on nine oxides of Zn, Cd or main-group metals, DD-RSH-CAM's gap was always wider than the measured one, by 0.7 eV on average. So this gap may be too wide, and levels may lie nearer one edge or both than is given.", "The remaining notes are on the crystal's structure and ground state.", "The gap in r²SCAN+rVV10 is typically 20 to 30% too narrow, by our tests."], "caution": "Some of these results are doubtful; see the notes after them.", "values": {"host_band_gap_eV": 3.88, "stable_charges": null, "transition_levels": [{"charges": "+2/+1", "above_valence_band_eV": null, "below_conduction_band_eV": null}, {"charges": "+1/-1", "above_valence_band_eV": null, "below_conduction_band_eV": null}, {"charges": "-1/-2", "above_valence_band_eV": 1.96, "below_conduction_band_eV": 1.93}]}, "structure": {"cell": {"a": 5.314, "c": 20.602}, "sites": [["Sn", "6c", 0, 0, 0.1072], ["Sn", "6c", 0, 0, 0.3331], ["O", "18f", 0.0009, 0.3472, 0.0541]], "relaxed_in": "r²SCAN+rVV10", "starting_structure": "a calculated one from the Open Quantum Materials Database"}, "ground_state": {"method": "r²SCAN+rVV10", "program": "our DFT code", "energy_above_hull_meV_per_atom": 85, "magnetic_order": "none"}, "notes_on_the_results": {"notes": ["VASP then ran DD-RSH-CAM on five of the defect's structures and on the perfect cell, with the atoms held. Those are the states that were stable in r²SCAN or might become so, and the hybrid hasn't tested any other charge. The valence-band top is the perfect cell's highest level, moved by r²SCAN's step from its k-point to the true top, and the gap of 3.9 eV is DD-RSH-CAM's by our DFT code. These values leave out spin–orbit coupling, which hardly changes the ground state's gap. DD-RSH-CAM's share of exact exchange falls from 100% at short range to 23% at long range, which is the inverse of the crystal's electronic permittivity, and is half way between at 0.4 Å.", "As the Fermi level rises through the gap, the defect's charge seems to go from +2 to +1, then −1, then −2. (+2/+1) isn't settled, and came out 0.48 eV above the valence-band top and 3.40 eV below the conduction-band bottom. (+1/−1) isn't settled: at a charge of 0, a further hole may well be held like the one before it, but this method can't show by how much. Whatever that state's energy, the charges +1 and −1 cross 1.26 eV above the valence-band top and 2.62 eV below the conduction-band bottom, so the acceptor level is at least that deep. The charge of +1 may not be stable at all, since the state at a charge of 0 may lie lower. (−1/−2) lies 1.96 eV above the valence-band top and 1.93 eV below the conduction-band bottom.", "Counting from the valence-band top, the study from r²SCAN+rVV10's energies, in HSE06's gap of 3.2 eV, has (+1/−1) unsettled at 0.56 eV; (−1/−2) at 1.68 eV. That puts (−1/−2) 1.54 eV below HSE06's conduction-band bottom. That study's energy at a charge of −1 isn't plain r²SCAN's, whose self-interaction tends to spread a carrier. The trapped hole's energy is taken from its orbital, as calculated in the same structure without that carrier. Not all of that study's levels are settled.", "At a charge of −2, it has 4 Sn at 2.14 to 2.35 Å, where O had 3 Sn at 2.06 to 2.14 Å, and lies 0.4 Å off the site, and one Sn atom has moved 1.1 Å towards the defect's site. At a charge of −1, with one unpaired electron and 67% of the atoms' spin on one Sn and one C, it has 4 Sn at 2.13 to 2.38 Å, where O had 3 Sn at 2.06 to 2.14 Å, and lies 0.5 Å off the site, and one Sn atom has moved 1.0 Å towards the defect's site. At a charge of +1, with one unpaired electron and 67% of the atoms' spin on one C, it has 3 Sn at 2.08 to 2.16 Å, where O had 3 Sn at 2.06 to 2.14 Å, and lies 0.5 Å off the site, and one Sn atom has moved 1.2 Å off its site. At a charge of +2, it has 1 O at 1.21 Å and 2 Sn at 2.16 to 2.20 Å, where O had 3 Sn at 2.06 to 2.14 Å (of which 1 Sn is now 4.09 Å away), and lies 2.9 Å off the site, and one O atom has moved 1.4 Å away from the defect's site.", "At a charge of +2, DD-RSH-CAM leaves a force of 0.9 eV/Å, net of any in the perfect cell, on an atom, so that state might gain up to some tenths of an eV by relaxing. With self-interaction taken out, the study in r²SCAN traps a hole 1.68 eV from the valence-band top, at a charge of −1. Methods can differ by half an eV or more on such a carrier, even on one structure.", "At a charge of +2 it has moved so far that it is really an interstitial beside a vacancy. Only the nearest neighbours are listed, so longer bonds may be left out.", "The remaining notes are on the crystal's structure and ground state.", "Only estimates put some other structures of this formula higher, so one may still be lower. They rest partly on a stored DFT result in our DFT code's r²SCAN, shifted by a fit to the scale of our DFT code's r²SCAN+rVV10, and partly on a structure that a learned potential relaxed, and DFT didn't."]}, "run_times": {"this_property": ["Our DFT code, r²SCAN DFPT permittivity and Born charges with their ground state (10 atoms, 81 k-points, further k-points of its own for the field's response): 30 s on 4 vCPUs (Intel Xeon Platinum 8259CL).", "Our DFT code, RPA@r²SCAN dielectric matrix at one q-point with its ground state (10 atoms, 4 k-points, 701 empty bands, 150 eV screening cutoff): 7 s on 16 vCPUs (AMD EPYC).", "Our DFT code, DD-RSH-CAM single point (10 atoms, 81 k-points): 45 s on 16 vCPUs (AMD EPYC).", "Our DFT code, DD-RSH-CAM's screened stand-in single point with band energies (10 atoms, 81 k-points, bands at 3 k-points): 69 s on 16 vCPUs (AMD EPYC).", "Our DFT code, r²SCAN single point, 2 runs (10 atoms): 5 s (81 k-points) and 8 s (245 k-points) on 4 vCPUs (Intel Xeon).", "Our DFT code, r²SCAN single point with band energies, 4 runs (10 atoms): from 4 s (128 k-points, bands at 4 k-points) to 9 s (81 k-points, bands at 69 k-points) on 4 vCPUs, summing to 27 s.", "Our DFT code, HSE06 single point with band energies (10 atoms, 81 k-points, bands at 3 k-points): 69 s on 16 vCPUs (AMD EPYC).", "Our DFT code, r²SCAN DFPT Γ-point phonons, permittivity and Born charges with their ground state (10 atoms, 81 k-points, further k-points of its own for the field's response): 35 s on 4 vCPUs (Intel Xeon 6975P-C).", "pydefect, finite-size charge corrections, 35 runs: 2 to 3 s each on 4 vCPUs, summing to 74 s.", "Its runs, timed or not, include those on the perfect crystal, and the semilocal search for the defect's structures."]}}